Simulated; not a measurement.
{"formula": "Cu2Ga2Te3S", "space_group": "C2", "property": "point defect", "of": {"defect": "F on Te's site", "site": ["Te", "2a", 0, 0.7312, 0]}, "method": {"name": "r²SCAN+rVV10 supercell at one k-point, searched from several starting structures in PBEsol, corrected for its size, and set against HSE06's band edges", "program": "VASP 6.6.1, with our DFT code for the band edges and the permittivity, and pydefect 0.10.1 for the correction", "known_error": "Twenty donors' levels were 0.15 eV from measured ones on average, but the seven deeper than 0.1 eV were 0.4 off and the worst 1.4; formation energies were 0.5 eV off for Schottky and Frenkel pairs, nearly all in halides, and a like calculation of neutral oxygen vacancies was 0.8 eV off."}, "notes": ["Charges from +1 to −1 were calculated, in a supercell of 48 atoms whose images lie 10.9 Å apart. There, at one mean-value k-point, away from Γ, VASP relaxed twelve defect structures with PBEsol, and then, with r²SCAN+rVV10, the best at each charge that the defect held. A relaxation stops, often at its first step in the second functional, once it is predicted to gain under 4 meV more in the first or 8 meV in the second, and that gain is counted. One that runs out of steps may have up to 50 meV left. The size correction (after Kumagai and Oba) uses a static permittivity of 12.4 to 13.4 by axis. Of two sites it is on the one that is lowest at a charge of +1, by 0.13 eV in PBEsol. Its other charges were started only there, and on another site its levels may differ.", "F₂ is taken as no richer than at 1000 K and 1 bar, and all else is at 0 K.", "Only the nearest neighbours are listed, so longer bonds may be left out.", "The remaining notes are on the crystal's structure and ground state.", "r²SCAN+rVV10 puts Cu's and Ag's filled d levels too high, so such a compound's gap is typically 0.6 to 1.1 eV too narrow, and can close."], "caution": "Some of these results are doubtful; see the notes after them.", "values": {"host_band_gap_eV": 1.48, "stable_charges": [1, -1], "transition_levels": [{"charges": "+1/-1", "above_valence_band_eV": 0.76, "below_conduction_band_eV": 0.72}], "formation_energy_with_fermi_level_at_valence_band_top_eV": {"+1": 1.24, "0": 2.48, "-1": 2.75}, "formation_energy_with_fermi_level_in_mid_gap_eV": 1.98, "growth_for_these_energies": {"favours_the_defect": "most", "chemical_potentials_from_elements_at_0_K_eV": {"F": -3.77, "Te": -0.41}, "in_equilibrium_with": ["the phases into which the crystal would decompose, in its place", "solid CuGaTe₂ from the Materials Project", "solid Cu₃Ga from the Materials Project", "solid GaF₃ from the Materials Project"]}}, "structure": {"cell": {"a": 12.885, "b": 5.837, "c": 5.816, "beta": 116.17}, "sites": [["Cu", "4c", 0.113, 0, 0.8357], ["Ga", "4c", 0.1194, 0.4545, 0.3866], ["Te", "2a", 0, 0.7312, 0], ["Te", "4c", 0.2495, 0.7221, 0.7656], ["S", "2b", 0, 0.2252, 0.5]], "relaxed_in": "r²SCAN+rVV10", "starting_structure": "a calculated one, made by putting other elements into a structure from the Materials Project or the Crystallography Open Database and relaxing it with the learned potential PET-OMat"}, "ground_state": {"method": "r²SCAN+rVV10", "program": "our DFT code", "energy_above_hull_meV_per_atom": 29, "magnetic_order": "none"}, "notes_on_the_results": {"notes": ["Aligned by the mean electrostatic potential, HSE06's valence-band top lies 0.46 eV below r²SCAN+rVV10's, and its conduction-band bottom 0.20 eV above r²SCAN+rVV10's, whose gap is 0.81 eV with the supercell's settings. These values leave out spin–orbit coupling, which narrows the ground state's gap by 0.09 eV. Unless it is said below, a deep level stays put while those edges move, so its depth changes by that edge's shift.", "The level (+1/−1) takes more than one electron at once (negative U), and there the charge 0 lies 0.49 eV higher.", "At a charge of +1, it has 2 Ga at 2.01 Å, where Te had 2 Cu at 2.59 Å and 2 Ga at 2.64 Å (of which 2 Cu are now 3.96 Å away), and lies 1.2 Å off the site. At a charge of −1, it has 2 Ga at 1.85 to 2.71 Å and 1 Cu at 2.59 Å, where Te had 2 Cu at 2.59 Å and 2 Ga at 2.64 Å (of which 1 Cu is now 3.87 Å away), and lies 1.3 Å off the site, and one Ga atom has moved 1.0 Å towards the defect's site.", "These energies put the crystal 29 meV per atom above its competing phases of other formulas, which is within the functional's error, so it is taken as level with them, which narrows the chemical potentials' range or fixes them.", "The following capture's numbers are only for information, and aren't settled, since its level may in truth be shallow. At a charge of 0 the defect can capture an electron from the conduction-band bottom, which frees 1.21 eV. The atoms then move, by 11.4 amu^½ Å in mass-weighted distance, and give 1.37 eV to phonons, which is more than that, so it gives off no light. By the forces that set off that motion, the phonons' mean energy is 7 meV, and so the Huang–Rhys factor is 208. The two states' parabolas cross 0.00 eV up, which is the classical barrier to capture without light. Any error in HSE06's gap passes into these energies. This capture is at the level (0/−1), 0.27 eV above the valence-band top and 1.21 eV below the conduction-band bottom. That isn't among the levels above, since the state at a charge of 0 misses being stable by 0.49 eV where it comes nearest. In that state, with one unpaired electron and 46% of the atoms' spin on two Ga and one Te, it has 2 Ga at 2.00 Å, where Te had 2 Cu at 2.59 Å and 2 Ga at 2.64 Å (of which 2 Cu are now 3.74 Å away), and lies 1.0 Å off the site.", "Not every starting structure settled in the search for a distortion that traps an electron at a charge of +1, so a lower state at a charge of 0 may have been missed.", "These further numbers aren't settled. At a charge of 0 the search for a trapped electron found one that is bound by 0.07 eV, but its level reached the gap's other edge, where this method can't follow it. The distortion that traps the electron costs 0.50 eV, so that its light would peak at 0.90 eV."]}, "run_times": {"this_property": ["Our DFT code, r²SCAN single point, 2 runs (8 atoms): 10 s (48 k-points) and 20 s (200 k-points) on 4 vCPUs (AMD EPYC).", "Our DFT code, r²SCAN single point with band energies, 2 runs (8 atoms): 8 s (5×5×5 k-mesh, bands at 4 k-points) and 17 s (135 k-points, bands at 179 k-points) on 16 vCPUs.", "Our DFT code, r²SCAN single point with band energies (8 atoms, 135 k-points, bands at 5 k-points): 18 s on 4 vCPUs (AMD EPYC).", "Our DFT code, HSE06 single point with band energies (8 atoms, 75 k-points, bands at 2 k-points): 91 s on 16 vCPUs (AMD EPYC).", "Our DFT code, r²SCAN DFPT Γ-point phonons, permittivity and Born charges with their ground state (8 atoms, 135 k-points, 320-point k-mesh for the density and further k-points of its own for the field's response): 5.6 min on 4 vCPUs (AMD EPYC 9R45).", "pydefect, finite-size charge corrections, 16 runs: 2 to 3 s each on 4 vCPUs, summing to 34 s.", "Its runs, timed or not, include those on the perfect crystal, and any on an element, but not those behind its hull of competing phases."]}}